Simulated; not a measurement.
{"formula": "Ti2Mo", "space_group": "Pnma", "property": "electric field gradients and quadrupole couplings", "method": {"name": "r²SCAN", "program": "dft", "known_error": "In our tests on 74 crystals, 83 quadrupole couplings of various elements lay typically 10% from the measured ones, and within 25% four times in five, though small ones can be far off."}, "notes": ["The gradients are for atoms at rest. Vzz is the tensor's principal value of largest size. A coupling is the size of eQVzz/h, for the isotope's tabulated quadrupole moment Q (Stone, IAEA, INDC(NDS)-0833, 2021). A site's number counts its element's sites in the structure's order."], "caution": "Some of these results are doubtful; see the notes after them.", "values": {"sites": {"Ti1": {"Vzz_1e21_V_per_m2": 2.64, "asymmetry": 0.45, "Vzz_axis": "at 41° to its shortest bond (to Mo)", "isotope": "49Ti", "quadrupole_coupling_size_MHz": 15.8, "highest_NQR_line_MHz": 3.31}, "Ti2": {"Vzz_1e21_V_per_m2": 1.78, "asymmetry": 0.02, "Vzz_axis": "at 28° to its shortest bond (to Mo)", "isotope": "49Ti", "quadrupole_coupling_size_MHz": 10.6, "highest_NQR_line_MHz": 2.28}, "Mo": {"Vzz_1e21_V_per_m2": 7.01, "asymmetry": 0.15, "isotope": "95Mo", "quadrupole_coupling_size_MHz": 3.73, "highest_NQR_line_MHz": 1.11}}}, "structure": {"cell": {"a": 5.46, "b": 4.473, "c": 8.047}, "sites": [["Ti", "4c", 0.0439, 0.25, 0.2226], ["Ti", "4c", 0.1715, 0.25, 0.5609], ["Mo", "4c", 0.1737, 0.25, 0.8978]], "relaxed_in": "r²SCAN", "starting_structure": "a calculated one from the Alexandria database"}, "ground_state": {"method": "r²SCAN", "program": "dft", "energy_above_hull_meV_per_atom": 40, "magnetic_order": "none"}, "notes_on_the_results": {"notes": ["At Mo, a coarser mesh of k-points may change the gradient by up to a quarter, or by 0.04 × 10²¹ V/m² where it is small.", "The remaining notes are on the crystal's structure and ground state.", "The crystal lies 40 meV per atom above another structure of this formula, one built by analogy with a form of TiTaMo, in space group C2/m."]}, "run_times": {"this_property": ["r²SCAN single point with electric field gradients (12 atoms, 972 k-points): 31 s on 16 vCPUs (Intel Xeon).", "r²SCAN single point with electric field gradients (12 atoms, 450 k-points): 47 s on 4 vCPUs (Intel Xeon).", "Together these used 11 vCPU-minutes."]}}